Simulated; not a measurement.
{"formula": "CaV2O6", "space_group": "C2/m", "property": "point defect", "of": {"defect": "Cl on O's site", "site": ["O", "4i", 0.0902, 0, 0.7284]}, "method": {"name": "r²SCAN supercell at one k-point, searched from several starting structures in PBEsol, relaxed in VASP, given its energies by single points in our DFT code, corrected for its size, and set against HSE06's band edges", "program": "VASP 6.6.1 for the supercells' structures, with our DFT code for their energies, our DFT code for the band edges and the permittivity, our DFT code for the search for higher spins, and pydefect 0.10.1 for the correction", "known_error": "Twenty donors' levels were 0.15 eV from measured ones on average, but the seven deeper than 0.1 eV were 0.4 off and the worst 1.4; formation energies were 0.5 eV off for Schottky and Frenkel pairs, nearly all in halides, and a like calculation of neutral oxygen vacancies was 0.8 eV off. All those tests but the oxygen vacancies' had VASP's energies for the supercells, and not our DFT code's. For those energies the cells weren't relaxed again in our DFT code, which would usually change the energies only slightly. A capture's relaxation and emission peak are more sensitive to that."}, "notes": ["Charges from +1 to −1 were calculated, in a supercell of 54 atoms whose images lie 9.5 Å apart. There, at one mean-value k-point, away from Γ, VASP relaxed nine defect structures with PBEsol, and then, with r²SCAN, the best at each charge that the defect held. A relaxation stops, often at its first step in the second functional, once it is predicted to gain under 4 meV more in the first or 8 meV in the second, and that gain is counted. One that runs out of steps may have up to 50 meV left. The size correction (after Kumagai and Oba) uses a static permittivity of 7.4 to 17.5 by axis. Of three sites it is on the one that is lowest at a charge of +1, by 0.28 and 1.67 eV in PBEsol. Its other charges were started only there, and on another site its levels may differ.", "The remaining notes are on the crystal's structure and ground state.", "In our tests on thirteen oxides of pentavalent V, the gap in r²SCAN was from 13% narrower than the measured one to 30% wider, and more often wider."], "caution": "Some of these results are doubtful; see the notes after them.", "structure": {"cell": {"a": 10.114, "b": 3.636, "c": 7.131, "beta": 103.5}, "sites": [["Ca", "2a", 0, 0, 0], ["V", "4i", 0.2362, 0, 0.6712], ["O", "4i", 0.0902, 0, 0.7284], ["O", "4i", 0.246, 0, 0.3964], ["O", "4i", 0.3601, 0, 0.874]], "relaxed_in": "r²SCAN", "starting_structure": "a calculated one from the Materials Project"}, "values": {"host_band_gap_eV": 4.51, "stable_charges": null, "transition_levels": [{"charges": "+1/0", "above_valence_band_eV": 2.64, "below_conduction_band_eV": 1.87}, {"charges": "0/-1", "above_valence_band_eV": null, "below_conduction_band_eV": null}], "formation_energy_with_fermi_level_at_valence_band_top_eV": {"+1": -1.82, "0": 0.81, "-1": null}, "formation_energy_with_fermi_level_in_mid_gap_eV": 0.43, "growth_for_these_energies": {"favours_the_defect": "most", "chemical_potentials_from_elements_at_0_K_eV": {"Cl": -1.2, "O": -1.69}, "in_equilibrium_with": ["Cl₂ gas at 1000 K and 1 bar", "solid Ca₂V₂O₇ from the Materials Project", "solid V₆O₁₃ from the Materials Project"]}, "unpaired_electrons": {"+1": 0, "0": 1, "-1": null}, "capture_of_a_carrier": {"charge_before": 0, "captures": "hole", "zero_phonon_line_eV": 2.64, "relaxation_energy_eV": 0.73, "mean_phonon_energy_meV": 85, "huang_rhys_factor": 8.6, "classical_barrier_to_nonradiative_capture_eV": 1.26, "emission_peak_if_radiative_eV": 1.91, "emission_width_at_300_K_eV": 0.61}}, "ground_state": {"method": "r²SCAN", "program": "our DFT code", "energy_above_hull_meV_per_atom": 0, "magnetic_order": "none"}, "notes_on_the_results": {"notes": ["Aligned by the mean electrostatic potential, HSE06's valence-band top lies 0.72 eV below r²SCAN's, and its conduction-band bottom 0.63 eV above r²SCAN's, whose gap is 3.16 eV with the supercell's settings. Unless it is said below, a deep level stays put while those edges move, so its depth changes by that edge's shift.", "The formation energies and levels are from single points in our DFT code with r²SCAN, at the same k-point, on the structures that VASP relaxed: the perfect cell's and the defect's at charges of +1, 0 and −1. The elements' energies are our DFT code's too, as the chemical potentials are. The structures, the spins, the orbitals that decide which states count and the relaxation that follows a capture are VASP's. So are r²SCAN's own gap and band edges above, and the energy by which the perfect crystal traps a carrier, which therefore compares only roughly with the energies here.", "At a charge of +1, it has 1 V at 2.15 Å and 1 Ca at 2.77 Å, where O had 1 V at 1.62 Å and 1 Ca at 2.33 Å, and lies 0.4 Å off the site. At a charge of 0, with one unpaired electron and 82% of the atoms' spin on one V, it has 1 V at 2.24 Å and 1 Ca at 2.70 Å, where O had 1 V at 1.62 Å and 1 Ca at 2.33 Å, and lies 0.4 Å off the site. At a charge of −1, it has 1 V at 2.24 Å and 1 Ca at 2.71 Å, where O had 1 V at 1.62 Å and 1 Ca at 2.33 Å, and lies 0.4 Å off the site.", "Where a closed shell's last filled and first empty orbitals lay close in energy and were at least partly localised, our DFT code relaxed it in r²SCAN both without spin and as a triplet. For the charge of −1, where they lay 0.04 eV apart, the triplet was then relaxed in VASP too, and there it lies 0.02 eV higher than the closed shell once the spread carriers have moved with the band edges (0.61 eV lower before). So the spin at −1 is unsure in r²SCAN. No state with opposed spins and no net moment was sought.", "For the charge of −1 the higher spin is passed over only for how its spread carriers are counted. With the true, wider gap the defect might hold them otherwise than in r²SCAN, and that spin might then be the lower. So the energy at a charge of −1 turns on that, and isn't settled. That leaves the list of stable charges and the level (0/−1) unsettled.", "At a charge of 0 the defect can capture a hole from the valence-band top, which frees 2.64 eV. The atoms then move, by 1.4 amu^½ Å in mass-weighted distance, and give 0.73 eV to phonons, so the emission peaks at 1.91 eV. Of that relaxation, 0.34 eV is the correction for the cell's size, mostly for the ions' polarisation beyond it. The motion and its forces are only those within the cell. By the forces that set off that motion, the phonons' mean energy is 85 meV, and so the Huang–Rhys factor is 8.6. That makes the band 0.58 eV wide at half its height in the cold, and 0.61 eV at 300 K. The two states' parabolas cross 1.3 eV up, which is the classical barrier to capture without light. Any error in HSE06's gap passes into these energies. Stiff modes rule the phonons' mean energy, so the Huang–Rhys factor is a lower bound. The hole is taken from its band's edge, though by this method it first traps itself in this crystal, by 0.50 eV, which would lower the zero-phonon line by as much. In our tests in GaN, this method's emission peaks were 0.15 to 0.9 eV too low.", "These numbers aren't settled, and are only for information. The charges that came out stable are +1, 0 and −1. With the Fermi level at the valence-band top, the formation energy came out at 5.31 eV at a charge of −1. Counted from the valence-band top, the runs put the level (0/−1) at 4.50 eV.", "Cl₂ and O₂ are taken as no richer than at 1000 K and 1 bar, and all else is at 0 K. With the Fermi level less than 1.82 eV above the valence-band top its energy is below zero, so it would form until it had pushed the Fermi level back.", "By this method, the last electron at a charge of −1 is bound hardly more deeply, if at all, than one that traps itself in the perfect crystal, which gains 0.58 eV with its self-interaction avoided. So it may belong or pass to the host, and that charge may not be stable. Only the nearest neighbours are listed, so longer bonds may be left out. In such a compound of V, HSE06's gap may be too wide as well as too narrow, and the levels' depths err with it. The edges' error also passes into the formation energies of charged states, and of those with a shallow or localised carrier.", "The remaining notes are on the crystal's structure and ground state.", "Only estimates put some other structures of this formula higher, so one may still be lower. They rest partly on stored DFT results in our DFT code's r²SCAN and our DFT code's r²SCAN+rVV10, shifted by a fit to the scale of our DFT code's r²SCAN, and partly on a structure that a learned potential relaxed, and DFT didn't."]}, "run_times": {"this_property": ["Our DFT code, r²SCAN single point, 5 runs: from 4 s (9 atoms, 100 k-points) to 61 s (54 atoms, 1 k-point, spin-polarised) on 4 vCPUs, summing to 2.8 min.", "Our DFT code, HSE06 single point with band energies (9 atoms, 50 k-points, bands at 4 k-points): 35 s on 16 vCPUs (AMD EPYC).", "Our DFT code, r²SCAN single point with band energies (9 atoms, 162 k-points, bands at 4 k-points): 9 s on 4 vCPUs (AMD EPYC).", "Our DFT code, r²SCAN DFPT Γ-point phonons, permittivity and Born charges with their ground state (9 atoms, 100 k-points, 100-point k-mesh for the density and further k-points of its own for the field's response): 62 s on 4 vCPUs (Intel Xeon Platinum 8488C).", "pydefect, finite-size charge corrections, 13 runs: 2 to 4 s each on 4 vCPUs (AMD EPYC), summing to 37 s.", "Our DFT code, r²SCAN relaxation of a supercell's atoms, to compare its spins, 2 runs (54 atoms, 1 k-point): 60 s (3 steps) and 6.3 min (spin-polarised, 5 steps) on 4 vCPUs (Intel Xeon).", "Its runs, timed or not, include those on the perfect crystal, and any on an element, but not those behind its hull of competing phases."]}}